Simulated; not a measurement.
{"material": "amorphous SiO₂/largely crystalline HfO₂ with an oxide layer of 50% In and 50% U", "family": "dipole layers between amorphous silica and largely crystalline hafnia", "design": {"dopant": "U", "codopant": "In", "share": 50}, "added_cations_1e14_per_cm2": {"In": 3.63, "U": 3.63}, "method": "Learned potentials made this structure. NEP89 quenched the two films, and PET-MAD relaxed them, and then, with every mass set to 25 u, melted the middle of the stack at 5000 K, held it at 3200 K for 4.5 ps, cooled it to 1400 K in 9 ps and then to 100 K, and relaxed it. r²SCAN at 500 eV (PAW, Γ point, dipole correction) then relaxed it for up to 12 steps, towards 0.12 eV/Å. Atoms tagged 0 stayed where the potentials put them, and those tagged 2 moved as one body. The undoped stacks' and crystalline oxides' values were calculated beforehand in the DFT code, with the same PAW files. A threshold shift is the vacuum step of a blank, which is the same stack with a layer of HfO₂, less this stack's.", "check_against_measurements": "This method missed its check: for six elements, differences between mean shifts were 0.32 V off, where 0.25 was allowed and predicting no change gives 0.44. That supports a large change's direction, and not its size. The other quantities are unchecked. No measured shift was compared for In. No measured shift was compared for U.", "limits": "There is no silicon channel, gate metal or fixed charge, and the layer was put at the interface by hand. The potentials have no explicit long-range electrostatics. PET-MAD's energies favour large dipoles more than r²SCAN's do, so it probably exaggerates differences between layers. The slab's free faces can set its gap. The melt's height is fixed by an assumed volume for each oxide, which the added thickness mostly repeats.", "note": "This is one small glass. Its step scatters from glass to glass by 0.6 to 1.2 V, depending on the layer, so only the mean of many is a prediction. A state's shares are as the DFT code divides it among the atoms, and another division would give other shares.", "zero_of_the_shifts": "The blank only adds HfO₂ to HfO₂, which should shift nothing, yet its vacuum step lies 0.26 ± 0.05 V from that of the stack with no layer, for an unknown cause. So the zero of these shifts is unsure by about that much, and those from the blank were mostly more negative than the measured ones. This layer's mean shift is negative from the blank and positive from the stack with no layer, so the calculation doesn't show which way it moves a threshold.", "threshold_shift_of_all_cells_V": {"mean": -0.14, "standard_error": 0.062, "cells": 125, "mean_from_the_stack_with_no_layer": 0.115}, "r2SCAN": {"vacuum_step_hafnia_less_silica_eV": -0.251, "slab_gap_eV": 0.907, "highest_filled_state_shares": {"Si": 0.0, "O": 0.95, "Hf": 0.05, "In": 0.0, "U": 0.0}, "lowest_empty_state_shares": {"Si": 0.0, "O": 0.11, "Hf": 0.0, "In": 0.0, "U": 0.89}, "threshold_shift_V": -1.666, "largest_force_left_eV_per_angstrom": 0.069, "dopants": {"In": {"effective_coordination_number": 4.72, "oxygen_bond_angstrom": 2.107, "share_of_its_oxygens_on_Si": 0.42, "share_of_its_oxygens_on_Hf": 0.42}, "U": {"effective_coordination_number": 3.92, "oxygen_bond_angstrom": 1.977, "share_of_its_oxygens_on_Si": 0.12, "share_of_its_oxygens_on_Hf": 0.41}}, "Si_O_Si_bridges": 42, "oxygens_on_one_Si": 12, "O_O_bonds": 0}, "structure_from_the_learned_potentials": {"cell_angstrom": [10.5, 10.5, 30.0], "elements": "Si Si O O Si O Si O O O O O Si O O O Si O O O O Si O O Si O O O O O Si O O O O O O Si O O Si O O O Si O O O O O O Si O Si O O O Si O Si Si O Si Si Si Si Si O Si O Si O O O O Hf O Hf O O Hf O O Hf Hf Hf O Hf Hf O Hf O O O O O O O O Hf Hf O O O Hf Hf O Hf O O O O O Hf O O Hf Hf O O O Hf O O O O O Hf O O O Hf Hf O O O O Hf Hf Hf O O O O O O O O O In U O O O U In O U O O O O In O O U In O O O", "tags": "11101100101010010100111100111001100011101110011100100000011110100000011022212222111112112111122221212221221222112112221111211121112221221121212111111111111111111111111111", "positions_angstrom": [[9.175, 6.259, 15.099], [7.14, 6.659, 12.959], [6.132, 7.884, 13.186], [8.092, 8.083, 7.934], [0.01, 1.968, 8.957], [2.512, 0.062, 13.297], [3.524, 4.917, 7.96], [3.116, 3.634, 7.015], [1.52, 9.355, 9.747], [4.098, 6.416, 5.468], [4.207, 3.131, 11.538], [0.769, 2.7, 6.039], [10.447, 9.594, 9.992], [2.774, 8.664, 6.438], [2.64, 6.227, 7.601], [7.778, 1.696, 9.795], [5.498, 5.743, 6.1], [7.965, 5.48, 15.962], [1.29, 6.825, 5.512], [4.812, 10.078, 6.032], [3.615, 8.284, 10.602], [4.448, 4.586, 10.793], [7.551, 6.541, 11.352], [3.408, 0.544, 10.854], [6.309, 0.128, 6.226], [5.06, 5.32, 7.606], [3.358, 8.065, 13.152], [4.188, 5.897, 11.7], [3.429, 4.582, 9.523], [6.863, 2.955, 7.669], [2.055, 2.389, 6.995], [5.25, 1.826, 9.585], [1.717, 6.519, 11.844], [10.346, 6.828, 7.853], [1.585, 2.335, 8.553], [8.13, 5.674, 8.947], [9.609, 8.19, 9.878], [6.898, 1.303, 13.328], [5.718, 1.056, 12.189], [6.619, 6.899, 6.044], [8.549, 2.45, 10.987], [10.149, 0.36, 8.909], [10.219, 5.218, 14.502], [3.594, 10.123, 8.467], [2.75, 7.057, 6.207], [10.163, 2.324, 10.551], [5.961, 4.667, 10.218], [6.578, 5.202, 13.338], [6.418, 1.572, 5.467], [9.166, 7.465, 5.612], [7.236, 0.072, 14.363], [3.431, 10.082, 6.86], [10.021, 4.987, 6.102], [7.791, 7.989, 6.327], [2.642, 0.963, 6.497], [6.151, 4.342, 5.493], [6.517, 0.387, 7.811], [3.182, 7.201, 11.795], [10.417, 10.253, 11.5], [3.08, 9.671, 9.937], [4.659, 1.622, 11.083], [9.66, 3.036, 8.022], [7.449, 5.244, 10.41], [9.029, 7.041, 8.773], [10.364, 6.546, 6.242], [6.956, 3.012, 6.036], [6.589, 1.735, 8.696], [8.534, 3.008, 5.64], [9.867, 3.431, 6.447], [1.043, 2.208, 18.952], [2.956, 9.247, 14.156], [7.341, 9.453, 5.773], [5.921, 7.375, 24.527], [8.314, 9.124, 22.52], [3.114, 0.374, 24.475], [5.152, 7.312, 18.544], [5.592, 2.125, 22.716], [9.73, 0.371, 23.005], [5.921, 0.375, 24.527], [3.064, 9.126, 22.518], [0.254, 7.465, 19.28], [1.43, 5.831, 18.728], [9.558, 7.267, 16.322], [2.687, 2.283, 20.396], [0.111, 4.19, 19.112], [7.065, 9.124, 24.105], [4.043, 5.559, 18.771], [8.171, 2.002, 20.416], [4.479, 7.375, 23.001], [6.472, 0.384, 17.413], [2.939, 9.181, 20.378], [1.554, 9.118, 18.575], [9.522, 0.348, 20.834], [5.592, 5.624, 22.715], [3.063, 2.126, 22.518], [0.672, 0.372, 24.531], [3.063, 5.628, 22.518], [1.431, 3.182, 12.522], [8.362, 3.876, 24.479], [7.983, 6.791, 17.61], [1.817, 5.622, 24.105], [5.921, 3.876, 24.529], [0.342, 9.123, 22.717], [8.865, 1.56, 18.58], [7.066, 5.624, 24.106], [1.817, 2.122, 24.105], [1.761, 7.486, 20.648], [7.066, 2.124, 24.106], [0.671, 3.873, 24.533], [3.112, 3.875, 24.474], [6.984, 7.962, 19.328], [4.03, 2.071, 18.922], [8.313, 2.126, 22.521], [2.842, 9.332, 16.917], [8.985, 2.436, 15.642], [3.113, 7.375, 24.477], [9.729, 7.372, 23.006], [4.48, 3.876, 23.001], [6.428, 2.516, 19.695], [9.416, 5.934, 18.825], [6.55, 3.09, 16.994], [2.874, 5.651, 20.41], [0.341, 5.623, 22.719], [6.511, 2.404, 14.426], [9.458, 9.056, 18.797], [9.603, 7.593, 20.917], [0.341, 2.123, 22.72], [5.405, 0.659, 19.292], [4.106, 3.92, 20.873], [2.717, 3.733, 17.634], [0.673, 7.372, 24.53], [1.818, 9.121, 24.104], [9.729, 3.872, 23.006], [1.741, 0.35, 20.465], [8.362, 7.375, 24.48], [8.362, 0.373, 24.478], [6.98, 0.165, 20.44], [8.205, 9.037, 20.416], [4.481, 0.376, 23.002], [0.159, 0.342, 19.063], [5.592, 9.126, 22.715], [2.005, 3.528, 15.21], [8.313, 5.627, 22.52], [4.308, 7.442, 20.589], [2.661, 0.883, 16.596], [8.465, 7.053, 13.858], [4.224, 9.534, 15.185], [3.565, 7.45, 17.182], [8.32, 4.029, 11.028], [6.182, 8.828, 14.954], [2.75, 5.306, 16.603], [6.437, 7.934, 16.79], [6.459, 5.679, 18.304], [4.269, 9.459, 18.687], [1.162, 2.204, 16.419], [1.34, 5.164, 13.346], [8.245, 1.736, 12.41], [7.747, 1.486, 16.514], [2.389, 6.171, 14.965], [0.339, 1.321, 14.285], [1.592, 4.049, 20.563], [1.822, 8.927, 15.273], [5.344, 3.904, 18.617], [4.622, 4.885, 16.048], [0.097, 0.612, 17.015], [0.997, 1.283, 12.532], [6.39, 4.342, 15.163], [9.394, 3.603, 20.64], [0.082, 3.787, 17.124], [4.246, 0.328, 20.921]]}, "structure_after_r2SCAN": {"cell_angstrom": [10.5, 10.5, 30.0], "elements": "Si Si O O Si O Si O O O O O Si O O O Si O O O O Si O O Si O O O O O Si O O O O O O Si O O Si O O O Si O O O O O O Si O Si O O O Si O Si Si O Si Si Si Si Si O Si O Si O O O O Hf O Hf O O Hf O O Hf Hf Hf O Hf Hf O Hf O O O O O O O O Hf Hf O O O Hf Hf O Hf O O O O O Hf O O Hf Hf O O O Hf O O O O O Hf O O O Hf Hf O O O O Hf Hf Hf O O O O O O O O O In U O O O U In O U O O O O In O O U In O O O", "tags": "11101100101010010100111100111001100011101110011100100000011110100000011022212222111112112111122221212221221222112112221111211121112221221121212111111111111111111111111111", "positions_angstrom": [[9.074, 6.379, 14.925], [7.019, 6.786, 12.834], [5.99, 8.01, 12.96], [8.092, 8.083, 7.934], [0.005, 1.966, 8.926], [2.37, -0.004, 13.134], [3.524, 4.917, 7.96], [3.116, 3.634, 7.015], [1.498, 9.45, 9.821], [4.098, 6.416, 5.468], [4.219, 3.123, 11.52], [0.769, 2.7, 6.039], [10.403, 9.61, 9.981], [2.774, 8.664, 6.438], [2.64, 6.227, 7.601], [7.771, 1.715, 9.789], [5.498, 5.743, 6.1], [7.897, 5.569, 15.795], [1.29, 6.825, 5.512], [4.812, 10.078, 6.032], [3.594, 8.246, 10.501], [4.454, 4.574, 10.772], [7.507, 6.612, 11.258], [3.404, 0.556, 10.833], [6.309, 0.128, 6.226], [5.06, 5.32, 7.606], [3.262, 8.053, 13.024], [4.189, 5.894, 11.654], [3.422, 4.563, 9.514], [6.863, 2.955, 7.669], [2.055, 2.389, 6.995], [5.223, 1.842, 9.532], [1.696, 6.446, 11.689], [10.346, 6.828, 7.853], [1.585, 2.335, 8.553], [8.13, 5.674, 8.947], [9.62, 8.19, 9.865], [6.886, 1.343, 13.234], [5.737, 1.03, 12.088], [6.619, 6.899, 6.044], [8.544, 2.496, 10.961], [10.135, 0.364, 8.872], [10.045, 5.367, 14.18], [3.594, 10.123, 8.467], [2.75, 7.057, 6.207], [10.152, 2.349, 10.502], [5.964, 4.642, 10.191], [6.492, 5.32, 13.216], [6.418, 1.572, 5.467], [9.166, 7.465, 5.612], [7.238, 0.125, 14.264], [3.431, 10.082, 6.86], [10.021, 4.987, 6.102], [7.791, 7.989, 6.327], [2.642, 0.963, 6.497], [6.151, 4.342, 5.493], [6.517, 0.387, 7.811], [3.141, 7.16, 11.688], [10.298, 10.291, 11.477], [3.079, 9.67, 9.927], [4.662, 1.627, 11.035], [9.66, 3.036, 8.022], [7.433, 5.265, 10.393], [9.029, 7.041, 8.773], [10.364, 6.546, 6.242], [6.956, 3.012, 6.036], [6.589, 1.735, 8.696], [8.534, 3.008, 5.64], [9.867, 3.431, 6.447], [0.969, 2.334, 18.665], [2.869, 9.216, 14.033], [7.341, 9.453, 5.773], [5.829, 7.517, 24.278], [8.222, 9.266, 22.27], [3.022, 0.516, 24.225], [5.076, 7.432, 18.342], [5.5, 2.267, 22.467], [9.639, 0.513, 22.756], [5.829, 0.517, 24.278], [2.972, 9.268, 22.268], [0.162, 7.602, 19.04], [1.345, 5.959, 18.499], [9.507, 7.35, 16.157], [2.617, 2.413, 20.143], [0.021, 4.314, 18.891], [6.973, 9.266, 23.855], [3.943, 5.686, 18.542], [8.064, 2.145, 20.199], [4.387, 7.517, 22.751], [6.433, 0.478, 17.213], [2.845, 9.323, 20.157], [1.457, 9.269, 18.341], [9.431, 0.492, 20.575], [5.5, 5.766, 22.466], [2.971, 2.268, 22.269], [0.58, 0.513, 24.281], [2.971, 5.77, 22.269], [1.432, 3.174, 12.323], [8.27, 4.018, 24.23], [7.903, 6.888, 17.436], [1.725, 5.764, 23.856], [5.829, 4.018, 24.28], [0.25, 9.265, 22.468], [8.792, 1.737, 18.351], [6.974, 5.766, 23.856], [1.725, 2.264, 23.856], [1.67, 7.628, 20.395], [6.974, 2.266, 23.856], [0.579, 4.015, 24.284], [3.02, 4.016, 24.224], [6.905, 8.072, 19.119], [3.951, 2.18, 18.658], [8.221, 2.268, 22.272], [2.773, 9.495, 16.756], [8.911, 2.559, 15.428], [3.021, 7.517, 24.227], [9.637, 7.514, 22.756], [4.388, 4.018, 22.752], [6.324, 2.65, 19.482], [9.337, 6.044, 18.629], [6.534, 3.17, 16.803], [2.772, 5.784, 20.18], [0.249, 5.764, 22.469], [6.425, 2.468, 14.268], [9.36, 9.197, 18.547], [9.519, 7.744, 20.661], [0.249, 2.265, 22.471], [5.336, 0.791, 19.057], [4.011, 4.047, 20.605], [2.617, 3.84, 17.398], [0.581, 7.514, 24.281], [1.726, 9.263, 23.855], [9.637, 4.014, 22.757], [1.644, 0.491, 20.209], [8.27, 7.517, 24.231], [8.271, 0.515, 24.229], [6.898, 0.306, 20.203], [8.12, 9.179, 20.181], [4.389, 0.518, 22.753], [0.065, 0.474, 18.825], [5.5, 9.267, 22.465], [1.941, 3.728, 14.948], [8.221, 5.768, 22.271], [4.212, 7.586, 20.342], [2.564, 1.045, 16.36], [8.272, 7.262, 13.793], [4.146, 9.612, 14.993], [3.48, 7.588, 16.982], [8.328, 4.071, 11.022], [6.113, 8.895, 14.769], [2.666, 5.473, 16.433], [6.355, 8.037, 16.601], [6.366, 5.786, 18.101], [4.185, 9.597, 18.451], [1.074, 2.368, 16.205], [1.303, 5.155, 13.263], [8.248, 1.782, 12.37], [7.731, 1.568, 16.344], [2.284, 6.32, 14.781], [0.406, 1.499, 14.067], [1.505, 4.167, 20.309], [1.734, 8.982, 15.15], [5.233, 4.01, 18.365], [4.553, 4.998, 15.92], [-0.03, 0.762, 16.759], [1.036, 1.302, 12.316], [6.314, 4.421, 15.025], [9.309, 3.73, 20.394], [0.03, 3.97, 16.866], [4.149, 0.476, 20.665]]}, "run_times": ["melt and quench of 2 cells with the learned potential PET-MAD, 64 runs (170 atoms): 2,720 to 5,560 s each on 4 vCPUs (AMD EPYC, Intel Xeon).", "r²SCAN relaxation, 128 runs (170 atoms): 458 to 3,159 s each on 16 vCPUs (AMD EPYC, Intel Xeon).", "HSE06 single point, 4 runs (170 atoms): 828 to 1,350 s each on 16 vCPUs (AMD EPYC, Intel Xeon)."]}